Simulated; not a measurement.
{"formula": "BiRuSe", "space_group": "P2_1/c", "property": "Seebeck coefficient against doping and temperature", "of": {"carriers": "holes"}, "method": {"name": "Boltzmann equation at a constant relaxation time, on HSE06's bands with spin–orbit coupling, as our own script fitted them to its levels and r²SCAN's", "program": "The DFT code and BoltzTraP2 26.3.1", "known_error": "In our tests on 16 doped crystals with gaps under 1 eV in r²SCAN, it missed 66 measured coefficients by 20 μV/K in the median, and nine in ten by under 70."}, "notes": ["BoltzTraP2 interpolated the bands from 526 k-points that symmetry leaves distinct, and misses further points near the edges by about 1 meV.", "Each mass is that of one parabolic band with as many holes and the same conductivity or Seebeck coefficient. Those are of the holes alone, and count the undoped crystal's own among them.", "The values without an axis are for grains of all orientations side by side. In so low a symmetry the axes are the conductivity's principal ones, which are found anew at each doping and temperature.", "While one sign of carrier conducts, the coefficient depends on how the relaxation time changes with energy, and not on its length. The second set of values has scattering in proportion to the density of states, which in doped crystals missed measurements by more, nearly always falling short, and sometimes had the wrong sign.", "The highest power factor is sought among the dopings of 10¹⁷ to 10²¹ per cm³ that give the coefficient the carriers' own sign, and leave the Fermi level within 0.5 eV of the gap.", "Doping only moves the Fermi level in the static crystal's bands, which is crude at 10²¹ per cm³. Phonon drag and polarons are left out, and whether the crystal can be so doped or so heated isn't calculated.", "The remaining notes are on the crystal's structure and ground state.", "Without spin–orbit coupling, the gap in r²SCAN of a compound of Pb, Bi or Po can be far wider than the real one, as it is in PbTe and Bi₂Te₃."], "caution": "Some of these results are doubtful; see the notes after them.", "structure": {"cell": {"a": 6.55, "b": 6.444, "c": 6.568, "beta": 113.34}, "sites": [["Bi", "4e", 0.145, 0.1375, 0.3749], ["Ru", "4e", 0.2966, 0.5123, 0.3024], ["Se", "4e", 0.3524, 0.6356, 0.6761]], "relaxed_in": "r²SCAN", "starting_structure": "a calculated one, made by putting other elements into a structure from the Materials Project or the Crystallography Open Database and relaxing it with the learned potential PET-OMat"}, "values": {"net_doping_per_cm3": [1e+18, 1e+19, 1e+20, 1e+21], "seebeck_coefficient_microvolt_per_K": {"300 K": [491, 304, 157, 56], "600 K": [634, 440, 254, 106], "900 K": [163, 483, 316, 142]}, "seebeck_coefficient_with_scattering_by_density_of_states_microvolt_per_K": {"300 K": [358, 172, 55, 0], "600 K": [503, 310, 136, 20], "900 K": [44, 364, 205, 51]}, "seebeck_coefficient_by_axis_microvolt_per_K": {"best conducting": {"300 K": [496, 309, 155, 52], "600 K": [627, 432, 245, 99], "900 K": [178, 476, 304, 140]}, "second": {"300 K": [475, 290, 154, 64], "600 K": [640, 446, 264, 108], "900 K": [-2, 499, 323, 135]}, "third": {"300 K": [504, 316, 162, 53], "600 K": [638, 446, 259, 112], "900 K": [355, 474, 324, 153]}}, "conductivity_over_relaxation_time_1e18_per_ohm_m_s": {"300 K": [0.062, 0.59, 5.0, 32], "600 K": [0.042, 0.42, 3.9, 27], "900 K": [0.089, 0.31, 2.9, 22]}, "conductivity_over_relaxation_time_by_axis_1e18_per_ohm_m_s": {"best conducting": {"300 K": [0.077, 0.75, 6.5, 39], "600 K": [0.052, 0.52, 4.8, 32], "900 K": [0.1, 0.36, 3.4, 25]}, "second": {"300 K": [0.061, 0.57, 4.4, 32], "600 K": [0.04, 0.39, 3.6, 27], "900 K": [0.093, 0.3, 2.8, 22]}, "third": {"300 K": [0.047, 0.46, 4.1, 26], "600 K": [0.034, 0.34, 3.2, 23], "900 K": [0.072, 0.26, 2.4, 19]}}, "undoped_seebeck_coefficient_microvolt_per_K": {"600 K": 8, "900 K": -52}, "undoped_seebeck_coefficient_with_scattering_by_density_of_states_microvolt_per_K": {"600 K": -43, "900 K": -134}, "undoped_seebeck_coefficient_by_axis_microvolt_per_K": {"best conducting": {"600 K": 1, "900 K": -213}, "second": {"600 K": -222, "900 K": -40}, "third": {"600 K": 372, "900 K": 190}}, "undoped_conductivity_over_relaxation_time_1e18_per_ohm_m_s": {"600 K": 0.0033, "900 K": 0.086}, "undoped_conductivity_over_relaxation_time_by_axis_1e18_per_ohm_m_s": {"best conducting": {"600 K": 0.0039, "900 K": 0.099}, "second": {"600 K": 0.0036, "900 K": 0.098}, "third": {"600 K": 0.0024, "900 K": 0.061}}, "undoped_carriers_of_each_sign_per_cm3": {"600 K": 3.9e+16, "900 K": 1.3e+18}, "fermi_level_below_the_valence_band_top_eV": {"300 K": [-0.07, -0.01, 0.07, 0.21], "600 K": [-0.23, -0.11, 0.01, 0.18], "900 K": [-0.38, -0.25, -0.07, 0.14]}, "conductivity_mass_in_electron_masses": {"300 K": [0.46, 0.48, 0.56, 0.87], "600 K": [0.67, 0.68, 0.73, 1.0], "900 K": [0.95, 0.95, 0.99, 1.3]}, "seebeck_mass_in_electron_masses": {"300 K": [0.98, 1.1, 1.4, 1.9], "600 K": [1.5, 1.5, 1.6, 1.9], "900 K": [1.8, 1.8, 1.8, 1.9]}, "highest_power_factor_over_relaxation_time_1e10_W_per_m_K2_s": {"300 K": 13, "600 K": 34, "900 K": 46}, "doping_at_that_power_factor_per_cm3": {"300 K": 2e+20, "600 K": 5e+20, "900 K": 7e+20}, "seebeck_coefficient_at_that_power_factor_microvolt_per_K": {"300 K": 111, "600 K": 149, "900 K": 172}, "gap_of_these_bands_eV": 0.8}, "ground_state": {"method": "r²SCAN", "program": "dft", "energy_above_hull_meV_per_atom": 0, "magnetic_order": "none"}, "notes_on_the_results": {"notes": ["The bands are r²SCAN's, corrected by a fit to HSE06's own levels at 51 k-points. Near the edges the fit misses a point that is left out of it by about 15 meV, on average.", "The bands have a gap of 0.80 eV, against a gap of 0.46 eV in r²SCAN with spin–orbit coupling. HSE06 was made self-consistent on a thin k-mesh, which can widen a narrow gap by about 0.05 eV.", "Within 0.3 eV of their top, the valence bands have maxima at a point near k = (0.38, 0.5, −0.57) (2 valleys), at a point near k = (0.53, 0, −0.27) (2 valleys, 0.05 eV lower), at a point near k = (0.38, 0.5, −0.58) (2 valleys, 0.12 eV lower), at the zone-boundary point k = (0.5, 0, 0) (one valley, 0.20 eV lower) and further off at other points. Here k is in the reciprocal axes of the conventional cell. Valleys with a barrier of under 15 meV between them count as one.", "The undoped crystal's own electrons and holes change the coefficient by 10 μV/K or more up to 10¹⁹ per cm³ at 900 K, and the second set's often at heavier doping and lower temperature too. Those values hang on the gap, and on giving electrons and holes the same relaxation time.", "The undoped values hang on the gap, and the coefficient above all on the assumption that electrons and holes have the same relaxation time. At 600 K the two sets disagree even in its sign, so the bands alone don't settle it. At 600 K they hold only for a perfect crystal, since a real one's defects can outnumber so few carriers. At 300 K the gap is too wide for the sums to give them."]}, "run_times": {"this_property": ["r²SCAN+SOC single point with band energies, 11 runs (12 atoms, 72 k-points): from 20 s (bands at 9 k-points) to 81 s (bands at 64 k-points) on 16 vCPUs (AMD EPYC), summing to 7.9 min.", "Gaussian-process model of a hybrid's correction to the bands, 4 runs: 2 to 3 s each on 4 vCPUs (Intel Xeon), summing to 11 s.", "HSE06+SOC single point with band energies, 6 runs (12 atoms, 20 k-points, light settings): from 53 s to 2.4 min (both of those: bands at 6 k-points) on 32 vCPUs, summing to 8.3 min.", "BoltzTraP2, band interpolation and Boltzmann transport (12 atoms, 12 bands, 526 irreducible k-points): 5 s on 4 vCPUs (Intel Xeon).", "BoltzTraP2, band interpolation and search for valleys (12 atoms, 12 bands, 526 irreducible k-points): 4 s on 4 vCPUs (Intel Xeon).", "Together these used 6.6 vCPU-hours."]}}